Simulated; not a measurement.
{"material": "amorphous Y₇₀La₃₀ oxynitride with 36% N", "family": "amorphous high-κ oxides", "design": {"base": "Y", "second": "La", "second_percent": 30, "third": null, "third_percent": 0, "fourth": null, "fourth_percent": 0, "nitrogen": 36}, "nominal_atomic_percent": {"La": 13.21, "N": 20.15, "O": 35.82, "Y": 30.82}, "method": "One cell of this glass, which learned potentials quenched from the melt and DFT then relaxed. One cell's values scatter about the glass's. Springs kept the hot anions from pairing. So fast a quench leaves more disorder than a real glass has, and the composition may really crystallise or unmix. VASP then calculated the cells in r²SCAN+rVV10 at one k-point, without spin. A cell counts as relaxed if no force is over 0.15 eV/Å. A learned potential proposes how the ions follow a strain or a field, and directions in which it slides are pinned. That can leave one cell's modulus a fifth too high. The moduli are Voigt's averages, an upper bound. Neighbours are counted within 1.32 times the cation's usual distance to its three nearest anions, and their means are over the cations. The mean bond length averages each kind of bond's median. The formation energy is from the elements' crystals and molecules, whose runs had their own cutoff and k-meshes, with no correction. The electrons' responses are plain r²SCAN's. The spectrum is of independent electrons on a finer mesh, with the empty bands raised by HSE06's shift. Tauc's line is fitted where α is 30,000 to 200,000 per cm, and no gap is given where it ends well below the cells' lowest transitions. The index is at 633 nm, from ε∞ in a finite field, with that spectrum's dispersion.", "check_against_measurements": {"summary": "Against measurements on dense films and bulk glasses of oxides and oxynitrides, this method's mean error, and its root-mean-square error in a change, were: density 1% low and 5% (45 cases); Young's modulus 18% low and 21% (29 cases); index 1% high and 3% (34 cases); dielectric constant κ 3% low and 37% (76 cases); Tauc gap 13% low and 23% (31 cases, and 1 with no value). Over amorphous materials of all sorts, they were 1% high and 2% for 50 bond lengths, and 1% high and 13% for 53 coordination numbers. No formation energy or thermal conductivity was compared.", "properties": {"density": {"bar": "met", "least_change_taken_as_resolved": "12%"}, "Young's modulus": {"bar": "missed, with an error in a change of 21% (23% among films), against a bar of 11% and 64% for predicting no change", "least_change_taken_as_resolved": "26%"}, "refractive index": {"bar": "missed, with an error in a change of 4.1% among films, against a bar of 3.5% and 19% for predicting no change", "least_change_taken_as_resolved": "7%"}, "dielectric constant κ": {"bar": "missed, with an error in a change of 37% (45% among films), against a bar of 15% and 90% for predicting no change", "least_change_taken_as_resolved": "57%"}, "Tauc gap": {"bar": "missed, with an error in a change of 23%, against a bar of 9% and 39% for predicting no change", "least_change_taken_as_resolved": "26%"}, "mean bond length": {"bar": "missed, with an error in a change of 2.7% among films, against a bar of 2% and 22% for predicting no change", "least_change_taken_as_resolved": "4%"}, "mean coordination number": {"bar": "missed, with an error in a change of 13% (15% among films), against a bar of 10% and 69% for predicting no change", "least_change_taken_as_resolved": "17%"}}}, "known_limit": "In the comparison with measurements, five of nine films with much La or Zr had a calculated κ of 1.6 to 1.8 times the measured one, though two of LaLuO₃ had a third too little. So a rise in κ that comes from adding either may not be real.", "atoms_in_the_cell": {"La": 13, "N": 20, "O": 36, "Y": 31}, "density_g_per_cm3": 5.369, "youngs_modulus_gpa": 88.168, "mean_coordination": 5.318, "mean_bond_length_angstrom": 2.347, "formation_energy_ev_per_atom": -2.865, "static_dielectric_constant": 21.482, "refractive_index": 2.313, "tauc_gap_ev": 3.019, "bulk_modulus_gpa": 83.951, "shear_modulus_gpa": 33.272, "electronic_dielectric_constant": 4.994, "hse06_gap_between_levels_at_gamma_ev": 2.916, "failures": [], "structure_from_the_learned_potential": {"cubic_cell_side_angstrom": 11.912, "positions_angstrom": {"La": [[5.116, 10.329, 9.399], [9.515, 3.307, 5.965], [5.82, 2.701, 2.939], [7.48, 1.442, 9.132], [8.707, 9.721, 9.796], [9.031, 11.377, 6.282], [0.728, 1.941, 1.717], [2.039, 7.46, 9.208], [8.114, 4.189, 0.368], [3.697, 10.087, 5.925], [0.543, 10.166, 8.191], [0.096, 11.304, 4.327], [3.783, 4.116, 9.205]], "N": [[7.82, 7.344, 3.014], [5.826, 9.627, 4.86], [1.96, 2.584, 7.968], [11.482, 11.573, 6.58], [5.023, 8.433, 7.87], [0.58, 5.83, 10.145], [2.659, 10.845, 9.396], [3.754, 0.581, 6.263], [2.043, 9.902, 3.832], [5.383, 0.459, 2.226], [1.236, 8.765, 0.093], [0.064, 6.956, 3.657], [10.885, 8.667, 9.244], [3.257, 3.664, 11.462], [2.462, 0.429, 0.869], [8.878, 2.899, 10.394], [5.949, 3.065, 0.663], [3.889, 6.697, 10.664], [7.419, 10.788, 7.963], [1.623, 4.809, 5.221]], "O": [[2.013, 8.815, 6.942], [11.675, 0.191, 9.775], [7.943, 7.398, 8.38], [9.335, 8.71, 6.047], [5.538, 0.502, 10.615], [4.138, 3.176, 4.711], [6.557, 9.042, 10.739], [5.635, 5.394, 8.394], [6.708, 6.125, 11.753], [7.252, 1.157, 4.729], [0.207, 6.76, 7.052], [2.954, 6.211, 1.52], [9.299, 11.462, 3.791], [11.44, 11.877, 0.815], [6.556, 6.609, 5.783], [8.51, 11.846, 10.691], [3.651, 6.995, 4.729], [9.459, 8.921, 0.137], [2.805, 5.731, 7.84], [8.894, 1.084, 1.186], [5.366, 5.221, 2.893], [5.244, 8.385, 1.605], [9.762, 5.834, 11.454], [5.271, 2.271, 8.24], [9.613, 5.478, 4.813], [8.035, 3.608, 2.823], [1.341, 4.126, 2.335], [1.726, 1.04, 3.769], [7.185, 3.798, 5.996], [10.923, 2.517, 3.602], [11.678, 3.021, 6.345], [9.336, 1.504, 7.466], [10.97, 9.502, 2.967], [7.556, 10.399, 1.582], [11.683, 3.111, 11.685], [9.751, 4.961, 7.877]], "Y": [[1.514, 4.855, 0.117], [6.99, 8.782, 6.717], [10.587, 4.477, 10.092], [4.516, 6.581, 6.762], [6.788, 11.118, 3.551], [4.183, 1.692, 0.047], [2.233, 2.355, 5.522], [11.753, 4.733, 3.88], [10.264, 1.273, 11.237], [11.146, 7.63, 11.214], [1.287, 11.056, 11.357], [0.861, 4.693, 7.34], [7.521, 5.394, 7.467], [11.649, 1.433, 7.906], [7.513, 5.387, 4.029], [3.143, 5.074, 3.557], [6.961, 0.262, 0.436], [3.435, 8.016, 0.431], [0.901, 8.556, 2.404], [9.043, 1.681, 3.186], [5.565, 2.04, 6.073], [5.955, 7.093, 9.835], [9.765, 10.627, 1.564], [7.388, 8.149, 0.914], [3.353, 0.944, 8.388], [5.525, 7.758, 3.63], [3.261, 11.623, 2.769], [9.836, 7.765, 4.049], [1.461, 7.283, 5.389], [4.843, 5.136, 0.579], [10.16, 7.302, 7.646]]}}, "structure_relaxed_by_dft": {"cubic_cell_side_angstrom": 11.878, "positions_angstrom": {"La": [[5.083, 10.31, 9.329], [9.48, 3.286, 5.947], [5.817, 2.705, 2.933], [7.457, 1.453, 9.103], [8.687, 9.689, 9.758], [9.025, 11.338, 6.26], [0.755, 1.94, 1.705], [2.005, 7.424, 9.187], [8.089, 4.182, 0.385], [3.662, 10.065, 5.878], [0.574, 10.127, 8.165], [0.105, 11.272, 4.269], [3.736, 4.146, 9.215]], "N": [[7.819, 7.317, 2.996], [5.796, 9.602, 4.822], [1.949, 2.592, 7.963], [11.529, 11.566, 6.545], [5.03, 8.411, 7.837], [0.575, 5.781, 10.108], [2.642, 10.847, 9.384], [3.737, 0.591, 6.255], [2.063, 9.857, 3.782], [5.386, 0.45, 2.217], [1.218, 8.754, 0.081], [0.071, 6.902, 3.647], [10.86, 8.638, 9.215], [3.221, 3.658, 11.475], [2.474, 0.414, 0.855], [8.843, 2.905, 10.365], [5.923, 3.105, 0.676], [3.872, 6.678, 10.63], [7.399, 10.76, 7.908], [1.626, 4.805, 5.221]], "O": [[2.034, 8.766, 6.916], [11.6, 0.192, 9.759], [7.924, 7.376, 8.36], [9.326, 8.704, 6.024], [5.514, 0.511, 10.564], [4.111, 3.159, 4.678], [6.513, 9.046, 10.712], [5.616, 5.382, 8.378], [6.697, 6.109, 11.698], [7.236, 1.152, 4.713], [0.192, 6.736, 7.027], [2.907, 6.243, 1.53], [9.274, 11.41, 3.759], [11.392, 11.862, 0.842], [6.548, 6.592, 5.778], [8.488, 11.798, 10.666], [3.652, 6.977, 4.715], [9.43, 8.883, 0.12], [2.787, 5.733, 7.8], [8.809, 1.081, 1.187], [5.35, 5.225, 2.896], [5.221, 8.317, 1.576], [9.739, 5.831, 11.428], [5.239, 2.281, 8.217], [9.576, 5.475, 4.839], [8.039, 3.599, 2.842], [1.343, 4.113, 2.352], [1.757, 1.024, 3.744], [7.144, 3.785, 5.98], [10.92, 2.467, 3.57], [11.654, 3.016, 6.301], [9.325, 1.494, 7.455], [10.942, 9.438, 2.939], [7.532, 10.33, 1.583], [11.615, 3.115, 11.683], [9.739, 4.93, 7.868]], "Y": [[1.492, 4.861, 0.146], [6.969, 8.759, 6.676], [10.556, 4.462, 10.07], [4.502, 6.564, 6.741], [6.792, 11.08, 3.542], [4.188, 1.698, 0.051], [2.205, 2.334, 5.511], [11.718, 4.691, 3.895], [10.212, 1.274, 11.225], [11.112, 7.608, 11.182], [1.265, 11.041, 11.324], [0.837, 4.672, 7.34], [7.506, 5.365, 7.461], [11.601, 1.431, 7.902], [7.487, 5.382, 4.035], [3.127, 5.055, 3.55], [6.921, 0.193, 0.419], [3.413, 8.023, 0.408], [0.918, 8.494, 2.389], [9.024, 1.666, 3.175], [5.545, 2.041, 6.057], [5.939, 7.092, 9.796], [9.737, 10.573, 1.552], [7.378, 8.107, 0.895], [3.351, 0.967, 8.377], [5.5, 7.723, 3.604], [3.267, 11.574, 2.75], [9.821, 7.729, 4.04], [1.471, 7.231, 5.384], [4.826, 5.164, 0.593], [10.125, 7.275, 7.618]]}}, "run_times": ["melt and quench on the learned potential PET-MAD-S 1.6 (with VASP's single points, to correct its pressure), 6 runs (100 to 102 atoms): 3,888 to 6,386 s each on 4 vCPUs (AMD EPYC, Intel Xeon).", "r²SCAN+rVV10 relaxation in VASP, 6 runs (100 to 102 atoms): 418 to 2,338 s each on 16 vCPUs (AMD EPYC, Intel Xeon).", "r²SCAN response to a field in VASP, 4 runs (100 to 102 atoms): 3,455 to 3,855 s each on 16 vCPUs (AMD EPYC, Intel Xeon).", "r²SCAN+rVV10 force constants in VASP, 4 runs (100 to 102 atoms): 683 to 1,527 s each on 16 vCPUs (AMD EPYC, Intel Xeon).", "r²SCAN+rVV10 elastic constants in VASP, with no result: 1,825 s on 16 vCPUs (Intel Xeon).", "HSE06 levels in VASP, 4 runs (100 to 102 atoms): 303 to 659 s each on 16 vCPUs (AMD EPYC).", "r²SCAN optical spectrum in VASP, 4 runs (100 to 102 atoms): 1,145 to 2,679 s each on 16 vCPUs (AMD EPYC).", "r²SCAN+rVV10 elastic constants in VASP, 5 runs (100 to 102 atoms): 980 to 1,911 s each on 16 vCPUs (AMD EPYC, Intel Xeon)."]}